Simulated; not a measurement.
{"series": "Knocking atoms off bare Cu(110), then modified (added Cl: 1 in the cell, or 1.4 per nm²), along the normal", "what_changes": "the kicked atoms", "about": "These values are gathered from the members' own records, and the series may have further members that aren't given here. A pair of members is compared in the methods that have both. The methods disagree on it if two put it in opposite orders, each by more than any stated margin, and it's otherwise too close to tell if one is within that margin. Signs are counted likewise. A percentage is null where the mean size is within the margin. Agreement between methods doesn't show that they're right.", "quantities": [{"quantity": "the least kick that takes it off, in eV", "methods_and_checks": ["Molecular dynamics in r²SCAN in VASP, on few k-points, with each threshold found to within 3%. Where surfaces are compared, each has one site, chosen for its few bonds to the host, and beside a foreign atom if any is. It needn't be the easiest site. A group's atoms all get the same velocity, and the threshold for a recoil of just one of them could be quite different. A sample was searched again in other functionals. Three thresholds in r²SCAN were checked against electron-beam damage. A threshold's largest part is the energy to free an atom, which was checked by 24 elements' cohesive energies, without zero-point or spin–orbit terms. In r²SCAN those are a mean of 0.36 eV (6%) off, and the differences between elements 0.51 eV (25%), of which 94% have the right sign. The three thresholds meet the marks that were set beforehand, but those differences miss theirs, of 20%, so a comparison between elemental solids is rough."], "members": [{"member": "Cl from atom 64, with 2 bonds to Cu", "note": "Its own record lists doubts.", "r²SCAN": 3.89}, {"member": "CuCl from atom 57, with 8 bonds to Cu", "r²SCAN": 4.34}]}, {"quantity": "the frozen removal energy, in eV", "methods_and_checks": ["In VASP, on few k-points. The energy to take the kicked atoms far away with every atom frozen, theirs and the slab's, as single points on the r²SCAN structure. The slab and the free atoms are each neutral, and each the lowest that a few starting spins led to. The other methods start from r²SCAN's electronic states, and only rVV10 has long-range dispersion. Nothing relaxes, so it's more than a desorption energy. It can't be measured."], "members": [{"member": "Cl from atom 64, with 2 bonds to Cu", "note": "Its own record lists doubts.", "r²SCAN": 3.73, "r²SCAN+rVV10": 3.86, "PBEsol": 3.91, "RPBE": 3.2}, {"member": "CuCl from atom 57, with 8 bonds to Cu", "r²SCAN": 4.36, "r²SCAN+rVV10": 4.71, "PBEsol": 4.48, "RPBE": 2.99}], "agreement": {"margin": 0.1, "all methods": {"on_each_member's_sign": {"agree": 2, "disagree": 0}, "on_each_pair's_order": {"agree": 0, "disagree": 1}}, "r²SCAN+rVV10 against r²SCAN": {"on_each_member's_sign": {"agree": 2, "disagree": 0}, "on_each_pair's_order": {"agree": 1, "disagree": 0}, "mean_difference": 0.24, "mean_absolute_difference_as_percent_of_the_mean_size": 5.9, "mean_absolute_difference_in_changes_between_members_as_percent_of_their_mean_size": 34.9}, "PBEsol against r²SCAN": {"on_each_member's_sign": {"agree": 2, "disagree": 0}, "on_each_pair's_order": {"agree": 1, "disagree": 0}, "mean_difference": 0.15, "mean_absolute_difference_as_percent_of_the_mean_size": 3.7, "mean_absolute_difference_in_changes_between_members_as_percent_of_their_mean_size": 9.5}, "RPBE against r²SCAN": {"on_each_member's_sign": {"agree": 2, "disagree": 0}, "on_each_pair's_order": {"agree": 0, "disagree": 1}, "mean_difference": -0.95, "mean_absolute_difference_as_percent_of_the_mean_size": 23.5, "mean_absolute_difference_in_changes_between_members_as_percent_of_their_mean_size": 133.3}}}]}